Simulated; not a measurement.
{"formula": "LuAgO2", "space_group": "R-3m", "property": "Seebeck coefficient against doping and temperature", "of": {"carriers": "holes"}, "method": {"name": "Boltzmann equation at a constant relaxation time, on r²SCAN's bands with spin–orbit coupling", "program": "The DFT code and BoltzTraP2 26.3.1", "known_error": "In our only tests with gaps over 1 eV in r²SCAN, on three oxides and TiCoSb, whose gaps reach 2.2 eV, it fell short of all 14 measured coefficients, typically by a third."}, "notes": ["BoltzTraP2 interpolated the bands from 387 k-points that symmetry leaves distinct, and misses further points near the edges by about 1 meV.", "Each mass is that of one parabolic band with as many holes and the same conductivity or Seebeck coefficient.", "The values without an axis are for grains of all orientations side by side.", "While one sign of carrier conducts, the coefficient depends on how the relaxation time changes with energy, and not on its length. The second set of values has scattering in proportion to the density of states, which in doped crystals missed measurements by more, nearly always falling short, and sometimes had the wrong sign.", "Doping only moves the Fermi level in the static crystal's bands, which is crude at 10²¹ per cm³. Phonon drag and polarons are left out, and whether the crystal can be so doped or so heated isn't calculated.", "The remaining notes are on the crystal's structure and ground state.", "r²SCAN puts Cu's and Ag's filled d levels too high, so such a compound's gap is typically 0.8 to 1.5 eV too narrow, and can close."], "caution": "Some of these results are doubtful; see the notes after them.", "values": {"net_doping_per_cm3": [1e+18, 1e+19, 1e+20, 1e+21], "seebeck_coefficient_microvolt_per_K": {"300 K": [669, 471, 276, 112], "600 K": [766, 568, 370, 184], "900 K": [816, 618, 420, 227]}, "seebeck_coefficient_with_scattering_by_density_of_states_microvolt_per_K": {"300 K": [605, 407, 215, 51], "600 K": [701, 503, 306, 126], "900 K": [763, 565, 368, 181]}, "seebeck_coefficient_by_axis_microvolt_per_K": {"a": {"300 K": [670, 472, 278, 115], "600 K": [770, 572, 375, 190], "900 K": [821, 623, 425, 232]}, "c": {"300 K": [666, 468, 273, 104], "600 K": [753, 555, 358, 169], "900 K": [802, 604, 406, 213]}}, "conductivity_over_relaxation_time_1e18_per_ohm_m_s": {"300 K": [0.028, 0.28, 2.7, 23], "600 K": [0.021, 0.21, 2.0, 18], "900 K": [0.017, 0.17, 1.6, 15]}, "conductivity_over_relaxation_time_by_axis_1e18_per_ohm_m_s": {"a": {"300 K": [0.03, 0.3, 2.9, 25], "600 K": [0.023, 0.23, 2.2, 20], "900 K": [0.019, 0.19, 1.8, 17]}, "c": {"300 K": [0.025, 0.25, 2.4, 20], "600 K": [0.017, 0.17, 1.7, 15], "900 K": [0.013, 0.13, 1.3, 12]}}, "fermi_level_below_the_valence_band_top_eV": {"300 K": [-0.14, -0.08, -0.02, 0.07], "600 K": [-0.34, -0.22, -0.1, 0.03], "900 K": [-0.57, -0.39, -0.21, -0.02]}, "conductivity_mass_in_electron_masses": {"300 K": [1.0, 1.0, 1.0, 1.2], "600 K": [1.4, 1.4, 1.4, 1.5], "900 K": [1.7, 1.7, 1.7, 1.8]}, "seebeck_mass_in_electron_masses": {"300 K": [3.9, 3.9, 3.9, 4.1], "600 K": [4.1, 4.1, 4.1, 4.2], "900 K": [4.1, 4.1, 4.1, 4.0]}, "highest_power_factor_over_relaxation_time_1e10_W_per_m_K2_s": {"300 K": 30, "600 K": 62, "900 K": 79}, "doping_at_that_power_factor_per_cm3": {"300 K": 6e+20, "600 K": 1e+21, "900 K": 1e+21}, "seebeck_coefficient_at_that_power_factor_microvolt_per_K": {"300 K": 146, "600 K": 184, "900 K": 227}, "gap_of_these_bands_eV": 2.43}, "structure": {"cell": {"a": 3.4, "c": 18.7}, "sites": [["Ag", "3a", 0, 0, 0], ["Lu", "3b", 0, 0, 0.5], ["O", "6c", 0, 0, 0.1106]], "relaxed_in": "r²SCAN", "starting_structure": "a calculated one from the Materials Project"}, "ground_state": {"method": "r²SCAN", "program": "dft", "energy_above_hull_meV_per_atom": 0, "magnetic_order": "none"}, "notes_on_the_results": {"notes": ["The bands have a gap of 2.43 eV, against a gap of 2.48 eV without spin–orbit coupling.", "Within 0.3 eV of their top, the valence bands have maxima at the zone-boundary point k = (0.5, 0, 0.5) (3 valleys), at the zone-boundary point k = (0, 0, 1.5) (one valley, 0.20 eV lower) and at the zone-boundary point k = (0, 0, 1.5) (one valley, 0.22 eV lower). Here k is in the reciprocal axes of the conventional cell. Valleys with a barrier of under 15 meV between them count as one.", "The highest power factor is sought among the dopings of 10¹⁷ to 10²¹ per cm³ that give the coefficient the carriers' own sign, and leave the Fermi level within 0.5 eV of the gap. At 600 and 900 K it is still rising at one of those limits."]}, "run_times": {"this_property": ["r²SCAN+SOC single point with band energies (4 atoms, 196 k-points, bands at 80 k-points): 11 s on 4 vCPUs (AMD EPYC).", "r²SCAN+SOC single point with band energies, 2 runs (4 atoms, 196 k-points): 9 s (bands at 169 k-points) and 9 s (bands at 178 k-points) on 16 vCPUs (AMD EPYC).", "BoltzTraP2, band interpolation and Boltzmann transport (4 atoms, 4 bands, 387 irreducible k-points): 8 s on 4 vCPUs (Intel Xeon).", "BoltzTraP2, band interpolation and search for valleys (4 atoms, 4 bands, 387 irreducible k-points): 5 s on 4 vCPUs (Intel Xeon).", "Together these used 6.4 vCPU-minutes."]}}